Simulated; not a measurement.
{"step": "Mo(CH2CHCH2)(CO)2* → Mo(CO)2* + CH2CHCH2*", "face": "Mo(111)", "about": "Part of a network of reactions for the thermal atomic layer deposition of Mo on itself. The slab was cut from the crystal at rev-vdW-DF2's lattice (a = 3.149 Å), and is 9.7 Å thick, with its lowest 50% of atoms held. In rev-vdW-DF2 its surface energy is 8% above that of the lowest face that was tried, (110). In rev-vdW-DF2's tests of this slab with Cl, CO and an adatom, a finer k-mesh than the energies' moved an energy of adsorption by up to 0.03 eV (1.5%), a wider cell (where the site was the same) by 0.010 eV (0.6%), and more held layers by 0.06 eV (3.7%), where the percentages are of those energies' mean size.", "method": "Plane-wave PAW DFT in our DFT code. rev-vdW-DF2 made the structures and vibrations, from starts that learned potentials proposed, and r²SCAN+rVV10, optB88-vdW and RPBE are single points on those structures. optB88-vdW is close kin to rev-vdW-DF2, so their agreement shows little, and RPBE has no dispersion, so it binds large fragments too weakly. A star marks what is adsorbed. Each fragment is alone in its cell on a clean face, where a film that grows is crowded and rough. Energies are electronic, with no zero-point energy unless they say so. The slab is Mo84, with its lowest 42 atoms held, in a cell of 1.20 nm² by 27.5 Å, with a dipole correction. Its k-mesh is 2×2 shifted for structures and 3×3 shifted for energies, which are extrapolated from a Gaussian smearing of 0.2 eV. Each energy had a search for lower electronic states. rev-vdW-DF2's also tested for a magnet, and the other methods have spin only where it found one. Wavenumbers are with the slab held still, so by the reduced mass the stretch of a bond to one of its atoms is too low, by up to about half where that atom is much the lighter. Reactants and products are each at their lowest found, and apart, from runs that aren't among those timed here. Atoms count as bonded within 1.22 times the sum of their covalent radii plus 0.1 Å, and hollows of different stacking aren't told apart.", "search": "The learned potential PET-MAD began 64 scans, and refined the lowest. Another learned potential climbed from 32 copies of the lowest tops. A second search began from a low pose of Mo(CH2CHCH2)(CO)2* that DFT had relaxed. DFT tried 5 of the lowest paths, and a lower one may exist. Moves between sites and conformers are taken to be faster than the step. One calculator jumped between all these structures, which is the likely cause of any warning on its trajectory's energy.", "known_errors": ["Against 15 barriers of small molecules on Ru, Rh, Ir and NiAl, derived from measurements (three are those of functionals that match molecular beams, one of them RPBE), the mean absolute error was 0.41 eV (46% of the mean size) in rev-vdW-DF2, 0.50 (55%) in r²SCAN+rVV10, 0.35 (39%) in optB88-vdW and 0.16 (18%) in RPBE. On average rev-vdW-DF2 put the 7 from the gas 0.56 eV (77%) too low, the 5 splittings on the surface 0.29 eV (31%) too low and the 3 recombinations 0.28 eV (22%) too high. In rev-vdW-DF2, 29 differences between them of over 0.2 eV (0.87 on average) were 58% off, and 86% had the right sign. So rev-vdW-DF2 missed our pass mark (0.2 eV and 25%, with differences under 50% off and 85% right in sign). RPBE met it. Trends between faces are barely tested. No measured case had a halogen, a precursor or a large ligand, or was on Mo or a silicide.", "In all 26 whole reactions that were checked against tabulated enthalpies (of metal halides, carbonyls and RuO₄), all four methods put the way from the gaseous precursor to the film too far uphill, by a mean 1.6 to 1.9 eV a molecule (47% to 57% of the mean size). Their spread doesn't show this error, and how it's shared among the steps is unknown.", "A random 162 steps were searched again on PET-MAD alone, about three times as hard and from another seed. In rev-vdW-DF2 its top was over 0.1 eV lower (about 14% of a typical barrier) in 24, and that much higher in 11. Only 10 of the lower ones were converged saddles that lead to the products, and those were at most 0.5 eV lower.", "As a test of the program alone, VASP made r²SCAN+rVV10 single points on the same structures for 1099 steps of smaller fragments without spin. Its barriers differed from our DFT code's by a mean 0.004 eV (0.6% of their mean size), and by at most 0.03."], "outcome": "The top is a saddle that was converged on DFT's forces, with a negative curvature along its mode. DFT relaxations from its two sides gave the structures before and after it. Those could stop at 0.05 eV/Å, so either may be a shelf and no true minimum.", "top_above_the_reactants_eV": {"rev-vdW-DF2": 0.73, "r²SCAN+rVV10": 0.71, "optB88-vdW": 0.7, "RPBE": 0.76, "range": "0.06 eV, 8% of their mean size (0.03 eV without RPBE)"}, "reaction_energy_eV": {"rev-vdW-DF2": 0.38, "r²SCAN+rVV10": 0.42, "optB88-vdW": 0.34, "RPBE": 0.29, "range": "0.13 eV, 36% of their mean size (0.08 eV without RPBE)", "signs": "agree"}, "rates": {"about": "By transition-state theory, at kT/h over the highest in free energy of the top and the two sides, with no tunnelling, diffusion or count of equivalent paths. Where two fragments meet, a constant is per site, and is to be multiplied by both coverages. The adsorbate's atoms vibrate harmonically on a rigid slab, with imaginary modes and those under 50 cm⁻¹ raised to that, which understates the entropy of what is loosely bound.", "°C": [200, 300, 400], "forward": {"rev-vdW-DF2_zero_point_change_to_the_top_eV": -0.06, "rev-vdW-DF2_prefactor_over_the_top_at_300_°C_per_s": "7.1e+13", "log10_rate_constant_per_s": {"rev-vdW-DF2": [6.6, 8.0, 8.9], "r²SCAN+rVV10": [6.8, 8.1, 9.0], "optB88-vdW": [6.9, 8.2, 9.1], "RPBE": [6.2, 7.6, 8.6], "range": [0.7, 0.6, 0.5], "range_without_RPBE": [0.3, 0.2, 0.2]}}, "backward": {"rev-vdW-DF2_zero_point_change_to_the_top_eV": -0.05, "rev-vdW-DF2_prefactor_over_the_top_at_300_°C_per_s": "9.0e+12", "log10_rate_constant_per_s": {"rev-vdW-DF2": [9.8, 10.4, 10.8], "r²SCAN+rVV10": [10.4, 10.9, 11.2], "optB88-vdW": [9.7, 10.3, 10.7], "RPBE": [8.4, 9.2, 9.8], "range": [2.0, 1.7, 1.4], "range_without_RPBE": [0.7, 0.6, 0.5]}}}, "in_rev-vdW-DF2": {"apart": {"Mo(CH2CHCH2)(CO)2*": "Mo to 7 Mo; C to 1 Mo (×2); C to 2 Mo (×2); O to 2 Mo (×2)", "Mo(CO)2*": "Mo to 4 Mo; C to 2 Mo; O to 1 Mo (×2); C to 4 Mo", "CH2CHCH2*": "C to 1 Mo; C to 2 Mo (×2)"}, "along_the_path": {"before": {"eV_against_the_top_on_the_structures_mesh": -0.39, "parting_Mo1–C5_Å": 2.49, "bonded": "Mo to 7 Mo; C to 2 Mo (×3); C to 1 Mo (×2); O to 2 Mo (×2)"}, "top": {"eV_against_the_top_on_the_structures_mesh": 0.0, "parting_Mo1–C5_Å": 3.36, "bonded": "Mo to 7 Mo; C to 2 Mo (×3); H to 1 Mo; C to 1 Mo (×2); O to 2 Mo (×2)"}, "after": {"eV_against_the_top_on_the_structures_mesh": -0.19, "parting_Mo1–C5_Å": 3.85, "bonded": "Mo to 7 Mo; C to 3 Mo (×2); H to 1 Mo (×2); C to 1 Mo; C to 2 Mo (×2); O to 2 Mo (×2)"}}, "at_the_top": {"bonds_to_the_slab_Å": {"Mo1–Mo(s)": [2.57, 2.65, 2.87, 2.87, 3.0, 3.02, 3.2], "C2–Mo(s)": [2.33, 2.4], "H3–Mo(s)": [2.09], "C5–Mo(s)": [2.28], "C7–Mo(s)": [2.3, 2.68], "C10–Mo(s)": [2.24, 2.62], "O11–Mo(s)": [2.35, 2.38], "C12–Mo(s)": [2.22], "O13–Mo(s)": [2.33, 2.35]}, "own_bonds_Å": {"C2–H3": 1.14, "C2–C5": 1.48, "C5–C7": 1.47, "Mo1–C10": 1.99, "C10–O11": 1.27, "Mo1–C12": 1.99, "C12–O13": 1.27}, "bader_charge_e": -2.43, "bader_charges_e": {"Mo1": 0.65, "C2": -0.36, "C5": -0.18, "C7": -0.32, "C10": 0.06, "O11": -1.16, "C12": 0.06, "O13": -1.16}, "work_function_eV": {"clean": 4.27, "with_it": 4.29}, "d_band_centre_of_the_bonded_atoms_when_clean_eV": -0.15, "largest_move_of_a_slab_atom_Å": 0.2, "wavenumbers_cm-1": "43i 77 109 119 124 141 169 183 201 216 265 284 356 368 391 398 414 423 493 501 568 626 714 880 905 996 1087 1142 1206 1291 1297 1301 1313 1322 2495 2656 2962 2997 3015", "structure_Å": "Mo1 0.00 0.00 1.00; C2 -3.57 1.26 1.62; H3 -4.52 1.86 1.83; H4 -3.58 0.37 2.27; C5 -2.42 2.14 1.93; H6 -1.81 1.85 2.79; C7 -2.43 3.59 1.64; H8 -1.86 4.19 2.35; H9 -3.49 3.97 1.55; C10 0.30 -1.91 1.48; O11 0.72 -3.11 1.56; C12 1.17 1.55 1.46; O13 1.97 2.53 1.54; Mo(s) -0.18 0.06 -1.56; Mo(s) 0.66 -2.41 -0.67; Mo(s) 1.52 2.00 -0.68; Mo(s) -2.76 0.57 -0.53; Mo(s) -1.92 -1.93 0.08; Mo(s) 2.44 -0.47 0.08; Mo(s) -1.07 2.52 0.12; Mo(s) -5.27 1.06 0.05; Mo(s) -1.90 4.89 -0.65; Mo(s) 1.43 -4.81 0.06; Mo(s) 3.17 3.91 0.06"}}, "run_times": ["a search for a fragment's poses with the learned potential PET-MAD (97 atoms): 1,301 s on 16 vCPUs (AMD EPYC).", "a search for a step's saddles with the learned potential PET-MAD, 2 runs (97 atoms): 3,187 to 5,219 s each on 16 vCPUs (Intel Xeon).", "rev-vdW-DF2 search for a saddle and its ends in our DFT code, with the learned potential PET-MAD choosing the steps, 3 runs (97 atoms): 1,182 to 6,491 s each on 16 vCPUs (AMD EPYC, Intel Xeon).", "rev-vdW-DF2 relaxation of a slab in our DFT code (84 atoms): 71 s on 16 vCPUs (Intel Xeon).", "rev-vdW-DF2 single point on a slab in our DFT code, with a search for lower electronic states, 3 runs (84 to 97 atoms): 73 to 1,120 s each on 16 vCPUs (AMD EPYC, Intel Xeon).", "r²SCAN+rVV10 single point on a slab in our DFT code, with a search for lower electronic states, 2 runs (84 to 97 atoms): 220 to 370 s each on 16 vCPUs (AMD EPYC).", "optB88-vdW single point on a slab in our DFT code, with a search for lower electronic states, 2 runs (84 to 97 atoms): 70 to 142 s each on 16 vCPUs (AMD EPYC, Intel Xeon).", "RPBE single point on a slab in our DFT code, with a search for lower electronic states, 2 runs (84 to 97 atoms): 80 to 107 s each on 16 vCPUs (AMD EPYC, Intel Xeon).", "searches for saddles and their ends with a learned potential, and not DFT (97 atoms): 35 s on one shared H100.", "rev-vdW-DF2 force constants of an adsorbate by finite differences in our DFT code, 3 runs (97 atoms): 855 to 1,176 s each on 16 vCPUs (AMD EPYC, Intel Xeon)."]}